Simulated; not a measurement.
{"formula": "BaAl2TiO6", "space_group": "C2/c", "property": "Bader charges", "method": {"name": "r²SCAN, with Bader's analysis of the density", "program": "our DFT code", "known_error": "In our tests on over 100 crystals, our DFT code's and VASP's mean charges of an element differed by 0.01 e in the median, and by about 0.3 e at most, in perchlorates, where our DFT code's match a calculation with all the electrons."}, "notes": ["Sites are numbered by element in the order of the structure's list, and are given only where an element's atoms differ by 0.05 e or more.", "A Bader charge is not an oxidation state: in a salt it's usually smaller, and in an alloy it also counts how the atoms share the space.", "Our own script averages the atoms' charges, and gives any maximum of the density on a bond between two like atoms of a non-metal or metalloid to those atoms.", "The remaining notes are on the crystal's structure and ground state.", "In a wide-gap oxide of Ti, V, Nb, Ta, Mo or W, the gap in r²SCAN is typically 0 to 15% below the measured edge of absorption, by our tests."], "structure": {"cell": {"a": 8.602, "b": 11.494, "c": 6.236, "beta": 114.41}, "sites": [["Ba", "4e", 0, 0.1068, 0.25], ["Al", "8f", 0.122, 0.4285, 0.1552], ["Ti", "4e", 0, 0.7935, 0.25], ["O", "8f", 0.0772, 0.2829, 0.0277], ["O", "8f", 0.1206, 0.4598, 0.447], ["O", "8f", 0.1457, 0.0987, 0.7201]], "relaxed_in": "r²SCAN", "starting_structure": "a calculated one from the Alexandria database"}, "values": {"mean_charges_e": {"Ba": 1.62, "Al": 2.58, "Ti": 2.23, "O": -1.5}, "charges_of_unlike_sites_e": {"O1": -1.4, "O2": -1.71, "O3": -1.4}, "mean_basin_volumes_Å3": {"Ba": 24.8, "Al": 3.5, "Ti": 8.5, "O": 16.6}}, "ground_state": {"method": "r²SCAN", "program": "our DFT code", "energy_above_hull_meV_per_atom": 114, "magnetic_order": "none"}, "run_times": {"this_property": ["Our DFT code, r²SCAN single point with Bader charges (20 atoms, 150 k-points): 9 s on 16 vCPUs (AMD EPYC)."]}}